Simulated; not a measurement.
{"formula": "LuAg2", "space_group": "I4/mmm", "property": "relaxed structure and ground state", "method": {"name": "RPBE", "program": "dft", "in_general": "The crystal is relaxed with density functional theory in a plane-wave PAW code, using RPBE, a GGA functional, with spin. DFT starts from a learned potential's guess (PET-MAD or PET-OMat) where that lies near the starting structure, and from the starting structure too where the guess goes far. A few collinear magnetic orders are tried wherever a moment survives, and the relaxation keeps the starting symmetry unless such an order lowers it. All this is at 0 K, for perfectly ordered crystals, without zero-point energy, spin–orbit coupling, a Hubbard U or long-range dispersion forces."}, "values": {"volume_Å3_per_atom": 21.51, "density_g_per_cm3": 10.05, "formation_energy_eV_per_atom": -0.305, "band_gap_eV": 0.0, "magnetic_order": "none"}, "structure": {"cell": {"a": 3.724, "c": 9.308}, "sites": [["Lu", "2a", 0, 0, 0], ["Ag", "4e", 0, 0, 0.3317]], "relaxed_in": "RPBE", "starting_structure": "a calculated one from the Materials Project", "before_relaxation": {"space_group": "I4/mmm", "cell": {"a": 3.638, "c": 9.055}, "sites": [["Lu", "2a", 0, 0, 0], ["Ag", "4e", 0, 0, 0.3316]]}}, "notes_on_the_results": {"notes": ["Relaxed LuAg₂: space group I4/mmm, 3 atoms in the primitive cell, 21.51 Å³ per atom, 10.05 g/cm³", "Neighbours: Lu has 10 Ag (8 at 3.06 and 2 at 3.09 Å). Ag has 5 Ag (4 at 3.04 and 1 at 3.13 Å) and 5 Lu (4 at 3.06 and 1 at 3.09 Å). The shortest Lu–Lu distance is 3.72 Å.", "Formation energy: −0.305 eV per atom, from hcp Lu (space group P6_3/mmc) and fcc Ag (space group Fm-3m).", "Magnetism: no moments. No lower state came from starting with parallel spins.", "Band gap (RPBE): none, so it is a metal. The density of states at the Fermi level, averaged over about 0.1 eV, is 0.37 per eV per atom."]}, "run_times": {"this_calculation": ["RPBE single point, 4 runs (3 atoms): from 4 s to 7 s (both of those: 512 k-points, spin-polarised, light settings) on 4 vCPUs (AMD EPYC), summing to 20 s.", "RPBE relaxation, 2 runs (3 atoms, 6 steps): 8 s (600 k-points) and 17 s (3,888 k-points) on 4 vCPUs (AMD EPYC).", "RPBE single point with band energies (3 atoms, 864 k-points, bands at 284 k-points): 9 s on 4 vCPUs (AMD EPYC).", "Together these used 3.6 vCPU-minutes."]}}